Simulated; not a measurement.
{"material": "amorphous Y₂O₃", "defect": "O vacancy", "method": "These results are calculated by density functional theory, in the hybrid HSE06 unless a key names another functional. The film is modelled by 6 periodic cells, with no surface, which were chosen from 12 for a low energy and a wide gap. First the learned potential PET-MAD-S 1.6 quenched them from the melt at about 600 K/ps, with springs to keep hot anions from pairing. r²SCAN then aged each by keeping whichever of over 100 local disturbances lowered it, and r²SCAN+rVV10 relaxed it to zero stress. Plain r²SCAN then relaxed its atoms once more. Each site is a random O atom of a cell. The film only relaxes about the defect, and isn't melted or annealed with it. The search can move the defect by a bond or more, and to another place at each charge. Our plane-wave PAW DFT code relaxed each charge at fixed volume and spin, first in r²SCAN (500 eV) from distorted starts and from the neighbouring charges' structures, and then in HSE06 (450 eV) from the best of those, at the k-point (¼, ¼, ¼), with Γ too for the band edges. Spin–orbit coupling and zero-point motion are left out. Charged cells have Kumagai and Oba's correction, and vertical levels that of Gake et al., both in our own code, with the film's dielectric constants from perturbation theory in r²SCAN, at Γ in one to three of its cells. A carrier that is trapped away from the defect gets a point charge of its own, even in a neutral cell. Where such a neutral has one pair and no spin, the defect's point charge is shifted by the dipole of the ions' moves. With a distant carrier the correction is rough, and can be off by more than the error stated below.", "known_error": "In our tests, mostly on vacancies, H and main-group guests in oxides and nitrides, a site's thermodynamic level in HSE06 moved by 0.05 eV in VASP at the same structures (root mean square), by 0.2 in a cell four times as large, and by 0.2 with 60% more starts, which moved a mean of six sites by 0.1. Most hardly moved, and a few by 1 eV or more. Those starts moved HSE06's vertical levels by 0.4 eV, and formation energies in both HSE06 and r²SCAN by 0.2, apart from two sites in Si₃N₄. Where we compared them, HSE06's gaps of such cells lay from about 1.5 eV under measured ones (SiO₂ and AlN) to about 1 over (Nb₂O₅), so whether a level near an edge is in a real film's gap isn't settled.", "check_against_measurements": "In HSE06, eleven vertical levels in amorphous oxides were 0.9 eV from measured absorption, photoemission and detrapping energies (root mean square), which misses our bar of 0.6, though an absorption also has the attraction that these leave out. The error in a change was 1.2 eV, against 2.1 for predicting none. HSE06's thermodynamic levels in two silicate glasses failed against redox potentials in melts: under 80% of pairs were in order, and changes were worse than predicting none. A melt compensates each charge and these cells don't, and the errors follow the defect's charge, by about 1 eV for each unit.", "definitions": "A level is the Fermi level at which two relaxed charges are equal in energy, whatever barrier lies between them. A vertical level keeps the atoms of its first charge, and has no attraction between electron and hole. Each method's edges are its own highest filled and lowest empty levels of the same cell with nothing added. They can be tail states, and they and the film's own traps can lie on the miscoordinated atoms that a fast quench leaves. U is the level at which a charge gains an electron less that at which it loses one. It is given only at sites where every carrier is on or beside the defect, so its mean needn't be the difference of the mean levels. A carrier counts as spread if under about half of it lies in a sphere of 15 atoms' volume. So small a cell can't hold a shallow, hydrogen-like state. A state with no unpaired electron is spin-restricted. Some vertical levels' final states were also tried with two unpaired electrons, of parallel or opposed spins, and the lowest that is on or beside the defect counts. Each method has its own state of each charge, which is the lowest that it found before any correction, except that one with a spread carrier has to be 0.7 eV lower to count, and one with a carrier trapped elsewhere 0.5 eV. Charges that weren't tried can be lower, as the film itself can trap further carriers. A bond is any contact within 0.45 Å of the covalent radii's sum that no third atom bridges at over 80°. But two cations, or two anions, that have two N or O neighbours in common count as bonded only if they share a filled orbital near the gap. Formation energies have the Fermi level at the method's own valence edge, and exchange atoms with O₂ molecules. They leave out what the glass itself gained, where undoing the defect shows a gain. That as first relaxed is of the vacancy where it was made, with no search. An atom's spin or share is that in its Voronoi cell. Where a state lists contacts between the film's cations, two that have an N or O neighbour in common appear only if they share a filled orbital near the gap. A real bond can be missing from that list.", "charges_tried": ["+2", "+1", "0", "−1", "−2"], "site": "1 of 6", "place_angstrom": [0.43, 0.44, 5.36], "bonds_of_the_O_that_was_there_in_r2scan": "Y at 2.15, Y at 2.16, Y at 2.30, Y at 2.32 Å", "the_host_cells_atoms_by_number_of_bonds_in_r2scan": {"O": {"3": 5, "4": 50, "5": 8}, "Y": {"5": 7, "6": 25, "7": 10}}, "structure_before_relaxing_made_from_the_r2scan_host": {"lattice_angstrom": [[11.447, -0.63, -0.244], [-0.638, 11.466, -0.022], [-0.244, -0.023, 11.673]], "positions_angstrom": {"O1": [-1.3, 8.05, 9.41], "O2": [4.0, 6.81, 1.07], "O3": [8.8, 2.86, 5.85], "O4": [5.78, 7.63, 10.73], "O5": [1.81, 8.59, 10.9], "O6": [6.65, 5.48, 5.06], "O7": [5.07, 10.52, 9.45], "O8": [8.83, 3.55, 8.6], "O9": [-0.7, 9.16, 1.56], "O10": [3.19, 5.46, 10.07], "O11": [2.24, 10.98, 5.9], "O12": [8.28, -0.29, 6.14], "O13": [6.26, 0.09, 3.66], "O14": [3.52, 0.38, 0.17], "O15": [0.03, 3.44, 5.48], "O16": [-0.06, -0.43, 8.0], "O17": [3.64, 8.21, 5.31], "O18": [1.57, 3.21, 3.0], "O19": [1.84, 8.87, 2.62], "O20": [0.8, 0.23, 2.47], "O21": [4.72, 2.77, 2.0], "O22": [3.01, 5.08, 6.77], "O23": [7.94, 8.95, 0.89], "O24": [8.37, 0.71, 9.54], "O25": [5.53, 4.9, 7.53], "O26": [2.99, 2.26, 8.83], "O27": [9.39, 0.52, 3.33], "O28": [6.64, 1.1, 11.92], "O29": [5.51, 8.12, 3.34], "O30": [0.7, 2.22, -0.08], "O31": [1.08, 6.11, 1.84], "O32": [-0.35, 8.97, 4.67], "O33": [5.81, 2.56, 5.43], "O34": [0.27, 5.18, 10.81], "O35": [4.89, 10.85, 6.35], "O36": [9.27, 5.97, 3.02], "O37": [9.59, -0.06, 0.45], "O38": [6.35, 5.49, 1.85], "O39": [11.61, 1.63, 8.48], "O40": [9.11, 3.28, -0.02], "O41": [0.09, 5.55, 8.01], "O42": [2.23, 10.83, 8.69], "O43": [5.15, 9.82, 0.6], "O44": [5.81, 1.82, 8.56], "O45": [5.98, 4.23, 10.79], "O46": [6.59, 8.0, 6.32], "O47": [10.36, 3.0, 2.43], "O48": [-0.21, 10.53, -0.76], "O49": [1.36, 8.22, 7.58], "O50": [3.91, 5.42, 4.12], "O51": [2.92, 2.34, 5.83], "O52": [8.22, 9.22, 4.02], "O53": [7.69, 6.01, 8.68], "O54": [8.14, 9.51, 9.65], "O55": [3.49, 0.3, 3.05], "O56": [7.76, 3.11, 3.06], "O57": [9.33, 6.18, -0.13], "O58": [0.42, 6.11, 4.71], "O59": [4.09, 7.62, 8.34], "O60": [9.28, 5.51, 5.91], "O61": [2.62, 3.92, 0.46], "O62": [9.37, 8.07, 6.42], "Y63": [1.16, 10.48, 4.11], "Y64": [1.22, 10.2, 0.86], "Y65": [7.77, 1.39, 4.68], "Y66": [0.34, 4.14, 1.16], "Y67": [1.62, 0.89, 7.28], "Y68": [4.86, 6.48, 6.02], "Y69": [3.28, 9.46, 7.07], "Y70": [6.36, 11.52, 7.91], "Y71": [11.13, 6.74, 6.16], "Y72": [5.57, 5.92, 9.46], "Y73": [9.8, 5.29, 9.64], "Y74": [4.41, 0.82, 4.96], "Y75": [7.59, 4.46, 6.9], "Y76": [2.62, 1.95, 1.62], "Y77": [8.35, 4.93, 1.28], "Y78": [1.99, 4.41, 4.89], "Y79": [5.32, 0.27, 1.66], "Y80": [4.69, 4.58, 0.61], "Y81": [-2.12, 10.66, 2.46], "Y82": [8.75, 1.7, 1.48], "Y83": [0.02, 1.93, 3.84], "Y84": [0.39, 9.52, 9.13], "Y85": [10.55, 3.02, 7.24], "Y86": [8.13, 7.09, 4.72], "Y87": [9.85, 4.14, 4.25], "Y88": [2.1, 6.53, 0.02], "Y89": [10.53, 0.22, 10.05], "Y90": [3.43, 7.42, 3.22], "Y91": [7.4, 2.61, 10.11], "Y92": [9.57, 10.1, 5.76], "Y93": [6.12, 7.79, 1.3], "Y94": [7.08, 10.56, -0.57], "Y95": [2.21, 6.3, 8.28], "Y96": [4.32, 3.16, 7.29], "Y97": [4.16, 0.7, 9.82], "Y98": [1.54, 3.42, 10.1], "Y99": [4.05, 8.82, 10.4], "Y100": [8.08, 8.0, 8.1], "Y101": [6.09, 9.63, 4.83], "Y102": [5.78, 4.07, 3.63], "Y103": [9.33, 8.27, 11.15], "Y104": [-0.12, 7.55, 2.96]}}, "gap_in_hse06_ev": 5.4, "gap_in_r2scan_ev": 4.39, "levels": [{"charges": "+2/+1", "above_valence_edge_in_hse06_ev": 4.74, "below_conduction_edge_in_hse06_ev": 0.66, "above_valence_edge_in_r2scan_ev": 3.92}, {"charges": "+1/0", "above_valence_edge_in_hse06_ev": 4.66, "below_conduction_edge_in_hse06_ev": 0.75, "above_valence_edge_in_r2scan_ev": 3.92}, {"charges": "0/−1", "above_valence_edge_in_hse06_ev": 4.72, "below_conduction_edge_in_hse06_ev": 0.68, "above_valence_edge_in_r2scan_ev": 3.8, "notes_on_hse06": ["Here a carrier lies mainly on the film's atoms beyond the defect's first neighbours at charge −1, in a trap that the film has anyway or that the defect made, or the defect has moved."]}, {"charges": "−1/−2", "above_valence_edge_in_hse06_ev": 4.75, "below_conduction_edge_in_hse06_ev": 0.65, "above_valence_edge_in_r2scan_ev": 4.02, "notes_on_hse06": ["Here a carrier lies mainly on the film's atoms beyond the defect's first neighbours at charge −1 and −2, in a trap that the film has anyway or that the defect made, or the defect has moved."]}, {"charges": "+2/0", "above_valence_edge_in_hse06_ev": 4.7, "below_conduction_edge_in_hse06_ev": 0.71, "above_valence_edge_in_r2scan_ev": 3.92}], "vertical_levels": [{"from_charge": "+1", "to_charge": "+2", "above_valence_edge_in_hse06_ev": 3.24, "below_conduction_edge_in_hse06_ev": 2.17}, {"from_charge": "+1", "to_charge": "0", "above_valence_edge_in_hse06_ev": 5.7, "below_conduction_edge_in_hse06_ev": -0.29, "notes_on_hse06": ["Here it lies within the conduction band."]}, {"from_charge": "0", "to_charge": "+1", "above_valence_edge_in_hse06_ev": 3.53, "below_conduction_edge_in_hse06_ev": 1.88}], "u_by_charge_in_hse06_ev": {"+1": -0.08}, "neutral_formation_energy_as_first_relaxed_in_hse06_ev": 6.52, "neutral_formation_energy_as_first_relaxed_in_r2scan_ev": 6.81, "states_in_hse06": [{"charge": "+2", "unpaired_electrons": 0, "lowest_of_the_charges_tried_at_fermi_levels": "below 4.70 eV", "formation_energy_in_hse06_ev": -3.06, "formation_energy_in_r2scan_ev": -1.28, "correction_included_in_hse06_ev": 0.31, "O_atoms_that_moved_over_1.2_angstrom_and_may_have_moved_the_defect": 2, "unpaired_electrons_tried_in_either_method": [0], "starts": {"HSE06": 1, "r²SCAN": 13}, "largest_force_ev_per_angstrom": 0.035, "relaxed_positions_of_atoms_that_moved_over_0.15_angstrom": {"O1": [-1.19, 7.87, 9.54], "O3": [8.87, 3.13, 5.78], "O12": [8.3, -0.13, 6.17], "O16": [-0.58, -1.87, 7.36], "O17": [3.83, 8.3, 5.28], "O22": [3.17, 5.09, 6.73], "O29": [5.72, 7.93, 3.44], "O30": [0.6, 2.34, -0.06], "O31": [1.21, 6.18, 1.96], "O32": [-0.49, 9.18, 4.52], "O34": [0.21, 5.25, 11.04], "O39": [11.54, 1.15, 8.4], "O41": [0.46, 4.79, 8.39], "O42": [2.06, 10.87, 8.6], "O45": [5.88, 4.19, 10.67], "O46": [6.9, 8.05, 6.26], "O47": [10.31, 3.15, 2.52], "O54": [8.04, 9.34, 9.58], "O56": [7.63, 3.02, 2.97], "O58": [0.49, 6.27, 4.8], "O60": [9.27, 6.12, 5.98], "O62": [11.2, 11.39, 5.2], "Y63": [1.17, 10.61, 4.03], "Y66": [0.42, 4.2, 1.29], "Y67": [1.78, 1.0, 7.19], "Y71": [11.19, 7.2, 5.96], "Y73": [9.75, 5.14, 9.84], "Y75": [7.75, 4.69, 6.93], "Y85": [10.53, 2.72, 7.31], "Y86": [7.86, 7.07, 4.36], "Y87": [10.07, 4.35, 4.39], "Y89": [10.49, 0.32, 10.28], "Y92": [9.43, 10.23, 5.5], "Y100": [8.4, 7.97, 7.97]}}, {"charge": "+1", "unpaired_electrons": 1, "carriers": "on or beside the defect", "formation_energy_in_hse06_ev": 1.68, "formation_energy_in_r2scan_ev": 2.65, "correction_included_in_hse06_ev": 0.07, "O_atoms_that_moved_over_1.2_angstrom_and_may_have_moved_the_defect": 2, "atoms_with_most_spin": [{"atom": "Y86", "spin": 0.21, "from_where_the_vacancy_was_made_angstrom": 5.3, "bonds": "O at 2.19, O at 2.23, O at 2.28, O at 2.33, O at 2.37, O at 2.72 Å"}, {"atom": "Y92", "spin": 0.19, "from_where_the_vacancy_was_made_angstrom": 2.2, "bonds": "O at 2.17, O at 2.21, O at 2.21, O at 2.24, O at 2.52, O at 2.92 Å"}, {"atom": "Y100", "spin": 0.12, "from_where_the_vacancy_was_made_angstrom": 5.2, "bonds": "O at 2.15, O at 2.16, O at 2.33, O at 2.36, O at 2.40, O at 2.93 Å"}, {"atom": "Y71", "spin": 0.11, "from_where_the_vacancy_was_made_angstrom": 4.1, "bonds": "O at 2.18, O at 2.19, O at 2.21, O at 2.26, O at 2.41 Å"}], "other_minima": [{"uncorrected_energy_over_this_in_hse06_ev": -0.14, "unpaired_electrons": 1, "carriers": "some trapped elsewhere in the film"}], "unpaired_electrons_tried_in_either_method": [1], "starts": {"HSE06": 2, "r²SCAN": 26}, "largest_force_ev_per_angstrom": 0.035, "relaxed_positions_of_atoms_that_moved_over_0.15_angstrom": {"O1": [-1.19, 7.87, 9.51], "O3": [8.88, 3.05, 5.78], "O16": [-0.42, -1.68, 7.5], "O22": [3.16, 5.07, 6.72], "O29": [5.63, 7.94, 3.43], "O30": [0.6, 2.35, -0.06], "O31": [1.23, 6.18, 1.99], "O32": [-0.48, 9.2, 4.49], "O34": [0.18, 5.26, 11.07], "O39": [11.54, 1.17, 8.4], "O41": [0.44, 4.81, 8.42], "O42": [2.09, 10.87, 8.61], "O45": [5.85, 4.18, 10.58], "O46": [6.76, 7.99, 6.29], "O47": [10.3, 3.16, 2.51], "O52": [8.13, 9.26, 3.91], "O54": [8.0, 9.33, 9.53], "O56": [7.62, 2.99, 2.96], "O58": [0.5, 6.3, 4.82], "O60": [9.35, 5.92, 6.03], "O62": [11.21, 11.37, 5.17], "Y63": [1.18, 10.62, 4.03], "Y66": [0.43, 4.2, 1.3], "Y67": [1.76, 0.96, 7.19], "Y71": [11.12, 7.24, 5.97], "Y72": [5.71, 6.0, 9.37], "Y73": [9.75, 5.15, 9.82], "Y75": [7.73, 4.62, 6.91], "Y77": [8.41, 4.86, 1.41], "Y85": [10.54, 2.74, 7.31], "Y86": [7.99, 7.12, 4.5], "Y87": [10.08, 4.35, 4.42], "Y89": [10.5, 0.33, 10.27], "Y92": [9.44, 10.14, 5.5], "Y100": [8.45, 7.99, 7.9]}}, {"charge": "0", "unpaired_electrons": 0, "carriers": "on or beside the defect", "lowest_of_the_charges_tried_at_fermi_levels": "above 4.70 eV and below 4.72 eV", "formation_energy_in_hse06_ev": 6.33, "formation_energy_in_r2scan_ev": 6.57, "O_atoms_that_moved_over_1.2_angstrom_and_may_have_moved_the_defect": 1, "shortest_new_or_shortened_unbridged_contacts_between_the_films_cations": ["Y92–Y100 at 3.37 Å"], "other_minima": [{"uncorrected_energy_over_this_in_hse06_ev": -0.39, "unpaired_electrons": 0, "carriers": "some trapped elsewhere in the film"}, {"uncorrected_energy_over_this_in_hse06_ev": -0.03, "unpaired_electrons": 2, "carriers": "some trapped elsewhere in the film"}, {"uncorrected_energy_over_this_in_hse06_ev": 0.19, "unpaired_electrons": 0}], "unpaired_electrons_tried_in_either_method": [0, 2], "starts": {"HSE06": 5, "r²SCAN": 60}, "largest_force_ev_per_angstrom": 0.016, "relaxed_positions_of_atoms_that_moved_over_0.15_angstrom": {"O4": [5.67, 7.54, 10.8], "O62": [11.25, 11.29, 5.07]}}, {"charge": "−1", "unpaired_electrons": 1, "carriers": "some trapped elsewhere in the film", "lowest_of_the_charges_tried_at_fermi_levels": "above 4.72 eV and below 4.75 eV", "formation_energy_in_hse06_ev": 11.05, "formation_energy_in_r2scan_ev": 10.36, "correction_included_in_hse06_ev": 0.26, "O_atoms_that_moved_over_1.2_angstrom_and_may_have_moved_the_defect": 1, "shortest_new_or_shortened_unbridged_contacts_between_the_films_cations": ["Y92–Y100 at 3.35 Å", "Y80–Y97 at 3.93 Å"], "atoms_with_most_spin": [{"atom": "Y100", "spin": 0.28, "from_where_the_vacancy_was_made_angstrom": 5.3, "bonds": "O at 2.08, O at 2.14, O at 2.24, O at 2.29, Y at 3.35 Å"}, {"atom": "Y92", "spin": 0.25, "from_where_the_vacancy_was_made_angstrom": 2.1, "bonds": "O at 2.13, O at 2.25, O at 2.26, O at 2.30, O at 2.53, Y at 3.35 Å"}, {"atom": "Y71", "spin": 0.14, "from_where_the_vacancy_was_made_angstrom": 4.7, "bonds": "O at 2.19, O at 2.20, O at 2.22, O at 2.29, O at 2.35 Å"}], "trapped_pairs": [{"what": "a pair of electrons", "mainly_on": [{"atom": "Y97", "share": 0.2, "from_where_the_vacancy_was_made_angstrom": 5.8, "bonds": "O at 2.21, O at 2.25, O at 2.30, O at 2.35, O at 2.39, Y at 3.93 Å"}, {"atom": "Y80", "share": 0.2, "from_where_the_vacancy_was_made_angstrom": 7.5, "bonds": "O at 2.17, O at 2.22, O at 2.22, O at 2.40, O at 2.64, Y at 3.93 Å"}, {"atom": "Y98", "share": 0.14, "from_where_the_vacancy_was_made_angstrom": 5.7, "bonds": "O at 2.23, O at 2.25, O at 2.34, O at 2.35, O at 2.38, O at 2.57 Å"}, {"atom": "Y76", "share": 0.1, "from_where_the_vacancy_was_made_angstrom": 4.6, "bonds": "O at 2.14, O at 2.30, O at 2.35, O at 2.40, O at 2.44, O at 2.69, O at 2.85 Å"}]}], "other_minima": [{"uncorrected_energy_over_this_in_hse06_ev": 0.06, "unpaired_electrons": 1}, {"uncorrected_energy_over_this_in_hse06_ev": 0.52, "unpaired_electrons": 1, "carriers": "on or beside the defect"}, {"uncorrected_energy_over_this_in_hse06_ev": 0.68, "unpaired_electrons": 1}, {"uncorrected_energy_over_this_in_hse06_ev": 1.0, "unpaired_electrons": 1}], "unpaired_electrons_tried_in_either_method": [1], "starts": {"HSE06": 6, "r²SCAN": 48}, "largest_force_ev_per_angstrom": 0.029, "relaxed_positions_of_atoms_that_moved_over_0.15_angstrom": {"O1": [-1.28, 8.06, 9.26], "O2": [3.88, 7.48, 1.1], "O3": [8.8, 3.02, 5.84], "O4": [5.54, 7.75, 10.77], "O5": [1.67, 8.45, 10.87], "O7": [5.04, 10.56, 9.61], "O10": [3.33, 5.34, 10.07], "O14": [3.66, -0.3, 0.15], "O16": [-0.06, -0.55, 7.9], "O17": [3.89, 8.41, 5.28], "O19": [1.73, 8.84, 2.78], "O26": [2.95, 2.2, 8.62], "O29": [5.79, 7.94, 3.43], "O31": [0.88, 6.17, 1.72], "O32": [-0.46, 9.01, 4.79], "O34": [0.38, 5.14, 10.67], "O36": [9.15, 5.95, 2.89], "O38": [6.18, 5.4, 1.76], "O41": [0.0, 5.57, 7.87], "O43": [5.42, 9.91, 0.86], "O45": [6.34, 4.41, 10.85], "O46": [6.75, 8.0, 6.29], "O50": [3.81, 5.54, 4.15], "O59": [4.1, 7.44, 8.08], "O60": [9.15, 5.86, 5.83], "O61": [2.6, 4.17, 0.63], "O62": [11.21, 11.3, 5.09], "Y75": [7.62, 4.63, 6.91], "Y77": [8.21, 4.93, 1.05], "Y80": [4.75, 4.06, 0.37], "Y86": [7.87, 7.08, 4.42], "Y88": [2.23, 6.41, 0.09], "Y90": [3.53, 7.55, 3.28], "Y98": [1.75, 3.31, 10.16], "Y99": [3.85, 9.13, 10.95], "Y100": [8.22, 8.03, 7.98]}}, {"charge": "−2", "unpaired_electrons": 0, "carriers": "some trapped elsewhere in the film", "lowest_of_the_charges_tried_at_fermi_levels": "above 4.75 eV", "formation_energy_in_hse06_ev": 15.81, "formation_energy_in_r2scan_ev": 14.38, "correction_included_in_hse06_ev": 0.46, "O_atoms_that_moved_over_1.2_angstrom_and_may_have_moved_the_defect": 1, "shortest_new_or_shortened_unbridged_contacts_between_the_films_cations": ["Y92–Y100 at 3.32 Å", "Y80–Y97 at 3.94 Å"], "trapped_pairs": [{"what": "a pair of electrons", "mainly_on": [{"atom": "Y97", "share": 0.21, "from_where_the_vacancy_was_made_angstrom": 5.8, "bonds": "O at 2.21, O at 2.25, O at 2.30, O at 2.36, O at 2.37, Y at 3.94 Å"}, {"atom": "Y80", "share": 0.2, "from_where_the_vacancy_was_made_angstrom": 7.5, "bonds": "O at 2.16, O at 2.21, O at 2.22, O at 2.38, O at 2.67, Y at 3.94 Å"}, {"atom": "Y98", "share": 0.13, "from_where_the_vacancy_was_made_angstrom": 5.8, "bonds": "O at 2.22, O at 2.26, O at 2.31, O at 2.34, O at 2.37, O at 2.56 Å"}, {"atom": "Y76", "share": 0.1, "from_where_the_vacancy_was_made_angstrom": 4.6, "bonds": "O at 2.14, O at 2.32, O at 2.35, O at 2.40, O at 2.45, O at 2.66, O at 2.85 Å"}]}], "unpaired_electrons_tried_in_either_method": [0], "starts": {"HSE06": 1, "r²SCAN": 34}, "largest_force_ev_per_angstrom": 0.038, "relaxed_positions_of_atoms_that_moved_over_0.15_angstrom": {"O2": [3.91, 7.46, 1.08], "O4": [5.6, 7.75, 10.76], "O5": [1.7, 8.45, 10.85], "O7": [5.05, 10.56, 9.6], "O10": [3.33, 5.35, 10.05], "O14": [3.68, -0.31, 0.14], "O17": [3.87, 8.41, 5.28], "O21": [4.71, 2.67, 2.11], "O26": [2.97, 2.2, 8.62], "O29": [5.78, 7.97, 3.42], "O31": [0.91, 6.15, 1.72], "O34": [0.38, 5.14, 10.69], "O36": [9.17, 5.95, 2.91], "O38": [6.18, 5.39, 1.75], "O43": [5.44, 9.91, 0.85], "O45": [6.33, 4.4, 10.83], "O59": [4.09, 7.46, 8.09], "O60": [9.2, 5.69, 5.81], "O61": [2.62, 4.16, 0.63], "O62": [11.23, 11.27, 5.1], "Y77": [8.23, 4.92, 1.1], "Y80": [4.76, 4.06, 0.38], "Y86": [7.98, 7.11, 4.55], "Y88": [2.24, 6.41, 0.08], "Y90": [3.55, 7.55, 3.26], "Y98": [1.76, 3.32, 10.16], "Y99": [3.88, 9.11, 10.93], "Y100": [8.2, 8.02, 8.01]}}]}